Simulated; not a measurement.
{"formula": "Sr4MnTiO8", "space_group": "Cmmm", "property": "band gap", "method": {"name": "HSE06, without phonons or spin–orbit coupling", "program": "dft", "known_error": "In our tests on 44 magnetic insulators of 3d metals, HSE06 missed the measured gap, mostly an edge of absorption, by 0.7 eV on average, and was usually too wide."}, "notes": ["Whether the gap is direct is judged in the zone of the magnetic cell, which is twice as large as the crystal's primitive cell and folds its bands.", "Excitations within a partly filled d shell can absorb light far below this gap.", "The remaining notes are on the crystal's structure and ground state.", "r²SCAN+U can choose the wrong magnetic order, or give one to a crystal that really has none."], "structure": {"cell": {"a": 5.424, "b": 12.557, "c": 5.423}, "sites": [["Sr", "4i", 0, 0.3544, 0], ["Sr", "4j", 0, 0.1445, 0.5], ["Mn", "2a", 0, 0, 0], ["Ti", "2c", 0.5, 0, 0.5], ["O", "4i", 0, 0.1553, 0], ["O", "4j", 0, 0.342, 0.5], ["O", "8o", 0.2466, 0, 0.2461]], "relaxed_in": "r²SCAN+U (U = 1.7 eV on Mn and 1.4 eV on Ti)", "starting_structure": "a calculated one, made by putting other elements into a structure from the Materials Project or the Crystallography Open Database and relaxing it with the learned potential PET-OMat"}, "values": {"band_gap_eV": 3.27, "gap_type": "direct", "least_direct_gap_eV": 3.27, "sizes_of_the_largest_moments_within_atomic_spheres_μB": {"Mn": 2.59}}, "ground_state": {"method": "r²SCAN+U", "program": "dft", "energy_above_hull_meV_per_atom": 0, "band_gap_eV": 2.13, "magnetic_order": "antiferromagnetic"}, "run_times": {"this_property": ["HSE06 single point with band energies (28 atoms, 18 k-points, bands at 4 k-points, spin-polarised): 53 s on 16 vCPUs (AMD EPYC)."]}}